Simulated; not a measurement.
{"formula": "CuPuCl6", "space_group": "C2/m", "property": "effective masses", "method": {"name": "r²SCAN+rVV10 without spin–orbit coupling or phonons, as the bare bands' conductivity masses, averaged over each edge's carriers at 300 K", "program": "The DFT code and BoltzTraP2 26.3.1", "known_error": "We have no test on magnets or on bands as narrow as its electrons', whose masses depend strongly on the functional, and whose real carriers often hop as small polarons."}, "notes": ["A carrier's mass is the harmonic mean over directions.", "The distance to the next band is the least at one k-point, among the states within 0.1 eV of the edge.", "A density-of-states mass is that of one band with both spins which would hold as many carriers.", "The moments are held in their order, which a real crystal may have lost at 300 K. Another order, even of nearly the same energy, can halve or double a heavy mass.", "Values are capped at 50 mₑ. A heavier mass is only rough, and the interpolation's noise can make it far too light.", "In reality an actinide's 5f bands are much changed by spin–orbit coupling and by correlation, which are left out, so the figures for any edge that is made of them are only a rough guide.", "Coordinates of k are in the reciprocal axes of the conventional cell.", "The remaining notes are on the crystal's structure and ground state.", "r²SCAN binds monovalent Cu in halides too weakly against divalent Cu and the metal, by 0.3 to 0.5 eV for each Cu atom in our tests against measurement. So it makes the real CuCl, CuBr and CuI unstable, and halides with less Cu too stable.", "A partly filled 5f shell has several states in r²SCAN, and a calculation can end in one that is up to 0.1 eV per atom above the lowest, with another gap and another ranking of the magnetic orders.", "r²SCAN puts the filled 5f levels of plutonium too high and the empty ones too low, so the real gap may be much wider than r²SCAN's, as it was by 1.5 to 2 eV in our tests of three dioxides.", "With spin–orbit coupling a gap in r²SCAN+rVV10 is usually too narrow, so it needn't be nearer the real one than the gap without.", "r²SCAN+rVV10 can choose the wrong magnetic order, or give one to a crystal that really has none."], "caution": "Some of these results are doubtful; see the notes after them.", "values": {"electron_mass_mₑ": 6.1, "electron_masses_by_direction_mₑ": {"at 4° from [101]": 2.5, "along b": 13, "at 3° from [10−1]": "over 50"}, "electron_mass_within_layers_mₑ": 4.8, "electron_density_of_states_mass_mₑ": 8.2, "effective_density_of_conduction_states_at_300_K_per_cm3": 5.9e+20, "conduction_bottom_at": "near k = (0, 0.65, 0.5)", "distance_to_the_next_conduction_band_of_its_spin_eV": 0.03, "distance_to_the_conduction_bottom_of_the_other_spin_eV": 1.42, "hole_mass_mₑ": 2.1, "hole_masses_by_direction_mₑ": {"at 2° from [10−1]": 0.75, "at 2° from [101]": 10, "along b": "over 50"}, "hole_mass_within_layers_mₑ": 1.4, "hole_density_of_states_mass_mₑ": 5.9, "effective_density_of_valence_states_at_300_K_per_cm3": 3.6e+20, "valence_top_at": "zone-boundary point k = (0, 0, 0.5)", "distance_to_the_next_valence_band_of_its_spin_eV": 0.34, "distance_to_the_valence_top_of_the_other_spin_eV": 0.34}, "structure": {"cell": {"a": 6.458, "b": 10.533, "c": 6.417, "beta": 110.4}, "sites": [["Cu", "2a", 0, 0, 0], ["Pu", "2d", 0, 0.5, 0.5], ["Cl", "4i", 0.2655, 0, 0.7441], ["Cl", "8j", 0.2133, 0.1572, 0.2243]], "relaxed_in": "r²SCAN+rVV10", "starting_structure": "a calculated one from the Alexandria database"}, "ground_state": {"method": "r²SCAN+rVV10", "program": "dft", "energy_above_hull_meV_per_atom": 49, "magnetic_order": "ferrimagnetic"}, "notes_on_the_results": {"notes": ["Electrons, whose edge lies at a point near k = (0, 0.65, 0.5): 2.52 mₑ at 4° from [101], 12.9 along b and 57 at 3° from [10−1], with a harmonic mean of 6.09. Within the layers the mass runs from 2.52 mₑ at 4° from [101] to 57 at 3° from [10−1], with a harmonic mean of 4.82, or 4.79 with the heavier counted as 50. Their density-of-states mass, that of one band with both spins which would hold as many carriers as all their valleys do, is 8.17 mₑ. At the edge's own wavevector, the next band of its spin lies 0.31 eV higher. Among the states within 0.1 eV of the edge, that vertical distance falls to about 0.03 eV. The other spin's edge lies about 1.42 eV higher.", "The valence band comes within 0.02 eV of its top at a point near k = (0, 0.65, 0.5) too.", "Holes, whose edge lies at the zone-boundary point k = (0, 0, 0.5): 0.75 mₑ at 2° from [10−1], 10.2 at 2° from [101] and 100 along b, with a harmonic mean of 2.08. Within the layers the mass runs from 0.75 mₑ at 2° from [10−1] to 10.2 at 2° from [101], with a harmonic mean of 1.40. Their band comes within 0.02 eV of that edge at a point near k = (0, 0.65, 0.5), where the gap counts as direct. Their density-of-states mass, that of one band with both spins which would hold as many carriers as all their valleys do, is 5.86 mₑ. At the edge's own wavevector, the next band of its spin lies 0.65 eV lower. Among the states within 0.1 eV of the edge, that vertical distance falls to about 0.34 eV. The other spin's edge lies about 0.34 eV lower.", "HSE06 puts the conduction bottom at zone-boundary point k = (0.5, 0.5, −0.5), so the electrons' masses may differ from these.", "HSE06 puts the valence top at zone-boundary point k = (0, 1, 0), so the holes' masses may differ from these.", "The gap of these bands, 0.79 eV, is well under HSE06's, 2.49, so their edges may be other states than the real ones, or have other shapes.", "The remaining notes are on the crystal's structure and ground state.", "The ground state's moments on plutonium are the spins alone, without the orbital moments that spin–orbit coupling brings. The real moments on plutonium, and their order, may be quite different, or they may vanish."]}, "run_times": {"this_property": ["r²SCAN+rVV10 single point with band energies, 6 runs (8 atoms, 192 k-points, spin-polarised): from 42 s (bands at 2 k-points) to 64 s (bands at 287 k-points) on 16 vCPUs, summing to 5.3 min.", "BoltzTraP2, band interpolation and Boltzmann transport (8 atoms, 6 bands, 599 irreducible k-points): 6 s on 4 vCPUs (AMD EPYC).", "Together these used 86 vCPU-minutes."]}}